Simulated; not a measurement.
{"formula": "Sr2MgAs2", "space_group": "Cmc2_1", "property": "large polarons", "method": {"name": "r²SCAN+rVV10, by Fröhlich's model and Feynman's solution of it, from the band masses, the Born charges and the vibrations at Γ, with the response to a field in r²SCAN", "program": "dft", "known_error": "In our tests on six simple semiconductors and halides, the electrons' coupling lay within 20% of the value that follows from measurements in five (listed by Devreese, arXiv:cond-mat/0004497) and was half of it in CuCl (whose measured phonon we took from memory), and holes, edges of d or f bands and compounds of Pb, Bi or Po weren't tested."}, "notes": ["Spin–orbit coupling is left out. Where an edge is made of the levels of As, other than s levels, it can change that carrier's mass severalfold, and the other values change with the mass.", "Masses are in electron masses, at the polar phonons' energy from each band edge, and α is the Fröhlich coupling. The model leaves out short-range forces, which can trap a carrier whatever its α.", "Here k is in the reciprocal vectors of the cell that is given.", "The remaining notes are on the crystal's structure and ground state.", "The gap in r²SCAN+rVV10 is typically 20 to 30% too narrow, by our tests."], "structure": {"cell": {"a": 4.438, "b": 16.758, "c": 7.66}, "sites": [["Sr", "4a", 0, 0.0366, 0], ["Sr", "4a", 0, 0.2037, 0.3339], ["Mg", "4a", 0, 0.405, 0.1493], ["As", "4a", 0, 0.1713, 0.7329], ["As", "4a", 0, 0.44, 0.7966]], "relaxed_in": "r²SCAN+rVV10", "starting_structure": "a calculated one, made by putting other elements into a structure from the Materials Project or the Crystallography Open Database and relaxing it with the learned potential PET-OMat"}, "values": {"electron_frohlich_coupling": 0.953, "electron_polaron_binding_meV": 25, "electron_polaron_mass_m_e": 0.45, "hole_frohlich_coupling": 1.26, "hole_polaron_binding_meV": 33, "hole_polaron_mass_m_e": 1.0, "mean_longitudinal_polar_phonon_meV": 26}, "ground_state": {"method": "r²SCAN+rVV10", "program": "dft", "energy_above_hull_meV_per_atom": 0, "magnetic_order": "none"}, "notes_on_the_results": {"notes": ["ε∞ is 7.43 and ε₀ is 13.8, and 1/ε∞ − 1/ε₀, as a mean over directions, is 0.0619. The longitudinal polar modes that screen most lie between 19 and 37 meV.", "Electrons, at the zone-boundary point k = (0, 1, 0): the conductivity mass is 0.36, and α uses ⟨√m⟩² = 0.43. Summed over the polar modes, α is 0.95, and with a mean phonon of 25 meV the length √(ħ/2mω) is 18.6 Å. The polaron is bound by 24.6 meV, and its mass is 0.45. With the band's anisotropy, the coupling adds to the polaron's mass, to first order, as α = 1.15 would in a round band. By direction and band, the masses run from about 0.17 to 0.89 or more, so one mass stands for them only roughly.", "Holes, at Γ: the conductivity mass is 0.77, and α uses ⟨√m⟩² = 0.76. Summed over the polar modes, α is 1.26, and with a mean phonon of 26 meV the length √(ħ/2mω) is 14.0 Å. The polaron is bound by 32.7 meV, and its mass is 1.0. With the band's anisotropy, the coupling adds to the polaron's mass, to first order, as α = 1.46 would in a round band. By direction and band, the masses run from about 0.30 to 1.6 or more, so one mass stands for them only roughly.", "Each band within 0.12 eV of an edge is calculated out to 0.4 Å⁻¹ from it, and interpolated smoothly between the calculated directions. The conductivity mass is from the carriers' mean squared speed in those bands, by Boltzmann's weights. Their kT is set to two fifths of the phonons' energy, so that a parabolic band's current would be carried at that energy.", "For the coupling and the range of masses, a band is taken as a parabola in each direction, which understates α and the polaron's mass where it flattens further out. Where it doesn't reach the phonons' energy, the parabola is fitted where it comes nearest to that, and is rough. In the coupling, a split-off band counts by its Boltzmann factor at 300 K, or is left out if it's over 0.04 eV away and flat in some direction. A polaron's mass is the conductivity mass times the factor that Feynman's whole solution gives for the ellipsoid that best fits its band."]}, "run_times": {"this_property": ["r²SCAN+rVV10 finite-difference Γ-point phonons with their ground state (10 atoms, 48 k-points): 1.7 min on 16 vCPUs (Intel Xeon).", "r²SCAN DFPT permittivity and Born charges with their ground state (10 atoms, 48 k-points, 162-point k-mesh for the density and further k-points of its own for the field's response): 80 s on 16 vCPUs (AMD EPYC).", "r²SCAN+rVV10 single point with band energies, 2 runs (10 atoms, 45 k-points, bands at 56 k-points): 11 to 13 s each on 16 vCPUs (Intel Xeon).", "Together these used 55 vCPU-minutes."]}}